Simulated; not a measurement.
{"formula": "Ce3MnAlS7", "space_group": "P6_3", "property": "altermagnetism and spin splitting", "method": {"name": "r²SCAN", "program": "dft", "known_error": "Its classing of a given order agreed with a second analysis for all 137 antiferromagnets in our tests, and r²SCAN overstated the largest splitting by 40% in the one metal that we set against photoemission (Yang et al., arXiv:2405.12575)."}, "notes": ["These values belong to the calculated collinear order, which may well not be the real one, and another order would have others.", "The remaining notes are on the crystal's structure and ground state.", "r²SCAN leaves the 4f electron of trivalent Ce at the Fermi level, which can make an insulator a metal. A partly filled 4f shell has several states in r²SCAN, and a calculation can end in one that is up to 0.1 eV per atom above the lowest.", "r²SCAN can choose the wrong magnetic order, or give one to a crystal that really has none."], "caution": "Some of these results are doubtful; see the notes after them.", "values": {"is_altermagnet": true, "largest_spin_moment_within_a_sphere_μB": 4.21, "wave_type": "g", "mean_splitting_in_the_top_1_eV_of_filled_states_eV": 0.008, "mean_splitting_in_the_bottom_1_eV_of_empty_states_eV": 0.004, "largest_splitting_in_those_filled_states_eV": 0.071, "is_clearly_below_other_sorts_of_order": false, "best_other_order_less_best_altermagnet_meV_per_magnetic_atom": -0.2}, "structure": {"cell": {"a": 10.122, "c": 6.081}, "sites": [["Ce", "6c", 0.1423, 0.3756, 0], ["Mn", "2a", 0, 0, 0.2905], ["Al", "2b", "1/3", "2/3", 0.4198], ["S", "2b", "1/3", "2/3", 0.7852], ["S", "6c", 0.0911, 0.2353, 0.5498], ["S", "6c", 0.1003, 0.5808, 0.2728]], "relaxed_in": "r²SCAN", "starting_structure": "a calculated one from the Open Quantum Materials Database"}, "ground_state": {"method": "r²SCAN", "program": "dft", "energy_above_hull_meV_per_atom": 0, "magnetic_order": "antiferromagnetic"}, "notes_on_the_results": {"notes": ["Those differ slightly, which adds to the error of any difference between the runs, and can by itself fail a check.", "In the calculated order, Mn spins are opposed in all of the Mn–Mn pairs at 3.04 Å. In the calculated order, Ce spins are opposed in 2/3 of the Ce–Ce pairs at 4.50 Å and in all at 5.58 Å. The real crystal's pattern can be another.", "It is an altermagnet, of g-wave type. No translation or inversion takes one spin's atoms to the other's, but a sixfold screw rotation does. So the two spins' bands are split, with a sign that changes across four surfaces through Γ. Of the orders that were searched, the best that isn't an altermagnet lies 1.1 meV per Ce or Mn atom higher. An order that alternates from cell to cell is no altermagnet. For each of the 3 distinct ways to double the cell, the one that is most like this order was also run, with no atom moved from this order's own relaxed structure. The lowest of those, which alternates across the (100) planes, lies within 1 meV per Ce or Mn atom of it, which is too close to rank. The energy that is given for the best other order counts the lowest of the doubled cells too.", "The splittings leave out spin–orbit coupling, and are between each band and the same band of the other spin at its k-point. A mean splitting is over a mesh of 251 k-points that is skewed to keep off the planes where symmetry allows no splitting. The largest splitting found in the top 1 eV of the filled states is 0.071 eV, between −0.86 and −0.79 eV from the valence top, at a point near k = (0.33, 0.33, 0.33). Bands are paired in order of energy, which understates a splitting where they cross. Here k is in the reciprocal axes of the conventional cell.", "The remaining notes are on the crystal's structure and ground state.", "Beside the open 4f shell of trivalent Ce, the gap in r²SCAN usually opens at the 4f levels, and one of this size was typically a third of HSE06's in our tests."]}, "run_times": {"this_property": ["r²SCAN single point with band energies (24 atoms, 96 k-points, bands at 125 k-points, spin-polarised): 12 min on 16 vCPUs (Intel Xeon).", "r²SCAN single point, with its SCF unconverged (48 atoms, 48 k-points, spin-polarised): 38 min on 16 vCPUs (Intel Xeon).", "r²SCAN single point (48 atoms, 48 k-points, spin-polarised): 68 min on 32 vCPUs (Intel Xeon).", "r²SCAN single point, 2 runs (48 atoms, 48 k-points, spin-polarised): 3.3 to 4.0 min each on 16 vCPUs (Intel Xeon).", "Together these used 51 vCPU-hours."]}}